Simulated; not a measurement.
{"formula": "Fe3Sb(PO4)4", "space_group": "Pm", "property": "band gap", "method": {"name": "HSE06, without phonons or spin–orbit coupling", "program": "dft", "known_error": "In our tests on 44 magnetic insulators of 3d metals, HSE06 missed the measured gap, mostly an edge of absorption, by 0.7 eV on average, and was usually too wide."}, "notes": ["Whether the gap is direct is judged in the zone of the magnetic cell, which is twice as large as the crystal's primitive cell and folds its bands.", "HSE06 can hold up moments and open a false gap in a compound that is really a metal, as many with one d electron or a mixed valence are.", "HSE06 with spin–orbit coupling isn't set up here for magnets.", "Spin–orbit coupling, which is left out, may change this gap.", "The remaining notes are on the crystal's structure and ground state.", "r²SCAN+U can choose the wrong magnetic order, or give one to a crystal that really has none."], "caution": "The crystal's structure or ground state is in some doubt; see the notes after the results.", "structure": {"cell": {"a": 4.868, "b": 5.973, "c": 9.956, "beta": 91.58}, "sites": [["Fe", "1a", 0, 0, 0], ["Fe", "1a", 0.391, 0, 0.5054], ["Fe", "1b", 0.5063, 0.5, 0.9547], ["Sb", "1b", 0.8834, 0.5, 0.4444], ["P", "1a", 0.5446, 0, 0.8254], ["P", "1a", 0.8392, 0, 0.3123], ["P", "1b", 0.0679, 0.5, 0.1276], ["P", "1b", 0.3242, 0.5, 0.6387], ["O", "1a", 0.1406, 0, 0.3468], ["O", "1a", 0.2385, 0, 0.8513], ["O", "1a", 0.5991, 0, 0.6774], ["O", "1a", 0.7892, 0, 0.1614], ["O", "1b", 0.1494, 0.5, 0.2775], ["O", "1b", 0.2901, 0.5, 0.7889], ["O", "1b", 0.6308, 0.5, 0.609], ["O", "1b", 0.7574, 0.5, 0.1088], ["O", "2c", 0.204, 0.2987, 0.0548], ["O", "2c", 0.1702, 0.3011, 0.5668], ["O", "2c", 0.6927, 0.2014, 0.8999], ["O", "2c", 0.6844, 0.199, 0.3817]], "relaxed_in": "r²SCAN+U (U = 2.5 eV on Fe)", "starting_structure": "a calculated one from the Materials Project"}, "values": {"band_gap_eV": 0.24, "gap_type": "indirect", "least_direct_gap_eV": 0.61, "band_gap_with_spin_orbit_eV": null, "sizes_of_the_largest_moments_within_atomic_spheres_μB": {"Fe": 4.02, "Sb": 0.16, "O": 0.12}}, "ground_state": {"method": "r²SCAN+U", "program": "dft", "energy_above_hull_meV_per_atom": 76, "band_gap_eV": 0.0, "band_gap_with_spin_orbit_eV": 0.0, "magnetic_order": "antiferromagnetic", "kind_of_order_is_decided_in_this_method": false}, "notes_on_the_results": {"notes": ["The remaining notes are on the crystal's structure and ground state.", "The magnetic order is undecided, since the lowest states are too close to rank with confidence.", "The ground state's Fermi level lies about 0.7 eV above a gap of about 0.9 eV, with 4 electrons between them for every 48 atoms.", "The crystal comes out as a metal with its U, which suits insulators: a U favours moments, and an order of charges or orbitals that would open a gap can be missed."]}, "run_times": {"this_property": ["HSE06 single point with band energies, 3 runs (48 atoms, 30 k-points, spin-polarised): from 2.8 min (bands at 5 k-points) to 4.0 min (bands at 8 k-points) on 32 vCPUs (AMD EPYC), summing to 9.9 min.", "PBEsol+U single point, 2 runs (48 atoms, 9 k-points, spin-polarised): 36 to 40 s each on 4 vCPUs (AMD EPYC).", "PBEsol+U search for the lowest filling of the orbitals (48 atoms, 9 k-points, spin-polarised, light settings): 80 s on 16 vCPUs (AMD EPYC).", "Together these used 5.7 vCPU-hours."]}}